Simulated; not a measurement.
{"formula": "Pt5SiAs", "space_group": "P4/mmm", "property": "Bader charges", "method": {"name": "r²SCAN, with Bader's analysis of the density", "program": "our DFT code", "known_error": "In our tests on over 100 crystals, our DFT code's and VASP's mean charges of an element differed by 0.01 e in the median, and by about 0.3 e at most, in perchlorates, where our DFT code's match a calculation with all the electrons."}, "notes": ["Sites are numbered by element in the order of the structure's list, and are given only where an element's atoms differ by 0.05 e or more.", "A Bader charge is not an oxidation state: in a salt it's usually smaller, and in an alloy it also counts how the atoms share the space.", "Our own script averages the atoms' charges, and gives any maximum of the density on a bond between two like atoms of a non-metal or metalloid to those atoms.", "Electrons between the atoms, as in an electride, count as an atom's unless the density has a maximum there.", "The values leave out spin–orbit coupling."], "structure": {"cell": {"a": 3.901, "c": 7.185}, "sites": [["Pt", "1a", 0, 0, 0], ["Pt", "4i", 0, 0.5, 0.2962], ["Si", "1b", 0, 0, 0.5], ["As", "1c", 0.5, 0.5, 0]], "relaxed_in": "r²SCAN", "starting_structure": "a calculated one from the Alexandria database"}, "values": {"mean_charges_e": {"Pt": -0.45, "Si": 1.79, "As": 0.47}, "charges_of_unlike_sites_e": {"Pt1": -0.25, "Pt2": -0.5}, "mean_basin_volumes_Å3": {"Pt": 17.7, "Si": 6.8, "As": 14.2}}, "ground_state": {"method": "r²SCAN", "program": "our DFT code", "energy_above_hull_meV_per_atom": 166, "magnetic_order": "none"}, "run_times": {"this_property": ["Our DFT code, r²SCAN single point with Bader charges (7 atoms, 810 k-points): 35 s on 4 vCPUs (Intel Xeon)."]}}